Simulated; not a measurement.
{"formula": "Mg2SeS", "space_group": "R-3m", "property": "point defect", "of": {"defect": "Se vacancy"}, "method": {"name": "HSE06 supercell at one k-point, with the atoms held where r²SCAN left them after a search in PBEsol, and corrected for its size", "program": "VASP 6.6.1, with our DFT code for the band gap and the permittivities, and pydefect 0.10.1 for the correction", "known_error": "Seven anion vacancies' levels were 0.5 eV from measured ones on average."}, "notes": ["Charges from +2 to 0 were calculated, in a supercell of 48 atoms whose images lie 10.0 Å apart. There, at one mean-value k-point, away from Γ, VASP relaxed seven defect structures with PBEsol, and then, with r²SCAN, the best at each charge that the defect held. A relaxation stops, often at its first step in the second functional, once it is predicted to gain under 4 meV more in the first or 8 meV in the second, and that gain is counted. One that runs out of steps may have up to 50 meV left. The size correction (after Kumagai and Oba) uses a static permittivity of 15.9 to 16.1 by axis.", "The remaining notes are on the crystal's structure and ground state.", "The gap in r²SCAN is typically 20 to 30% too narrow, by our tests."], "caution": "Some of these results are doubtful; see the notes after them.", "values": {"host_band_gap_eV": 2.89, "stable_charges": [2, 1, 0], "further_charges_may_be_stable": true, "transition_levels": [{"charges": "+2/+1", "above_valence_band_eV": 2.03, "below_conduction_band_eV": 0.87}, {"charges": "+1/0", "above_valence_band_eV": 2.17, "below_conduction_band_eV": 0.72}]}, "structure": {"cell": {"a": 3.775, "c": 18.497}, "sites": [["Mg", "6c", 0, 0, 0.2469], ["Se", "3a", 0, 0, 0], ["S", "3b", 0, 0, 0.5]], "relaxed_in": "r²SCAN", "starting_structure": "a calculated one from the Alexandria database"}, "ground_state": {"method": "r²SCAN", "program": "our DFT code", "energy_above_hull_meV_per_atom": 19, "magnetic_order": "none"}, "notes_on_the_results": {"notes": ["VASP then ran HSE06 on three of the defect's structures and on the perfect cell, with the atoms held. Those are the states that were stable in r²SCAN or might become so, and the hybrid hasn't tested any other charge. The valence-band top is the perfect cell's highest level, moved by r²SCAN's step from its k-point to the true top, and the gap of 2.9 eV is HSE06's by our DFT code.", "As the Fermi level rises through the gap, the defect's charge goes from +2 to +1, then 0. (+2/+1) lies 2.03 eV above the valence-band top and 0.87 eV below the conduction-band bottom. (+1/0) lies 2.17 eV above the valence-band top and 0.72 eV below the conduction-band bottom. No negative state was found to be stable in the gap.", "Counting from the valence-band top, the study from r²SCAN's energies, in the same gap, has (+2/+1) at 2.05 eV; (+1/0) at 2.27 eV.", "At a charge of +2, its 6 nearest Mg (at first 2.70 Å away) move about 0.25 Å outwards. At a charge of +1, with one unpaired electron and 32% of the atoms' spin on two Se and two Mg, its 6 nearest Mg (at first 2.70 Å away) move about 0.1 Å outwards. At a charge of 0, its 6 nearest Mg (at first 2.70 Å away) move about 0.15 Å inwards.", "No run was made at a negative charge, since the search stops where PBEsol shows no level of the defect's own for more electrons, so such a state isn't ruled out.", "The charge +1 is stable by only 0.07 eV, which is within this method's error, so it may not be stable at all. HSE06 often makes so wide a gap too narrow, by a few tenths of an eV or, in the widest, by over 2 eV, so levels may lie further from one edge or both than is given, and one just inside the true gap may be missed."]}, "run_times": {"this_property": ["Our DFT code, r²SCAN single point (4 atoms, 108 k-points): 4 s on 4 vCPUs (Intel Xeon).", "Our DFT code, HSE06 single point (4 atoms, 108 k-points): 10 s on 16 vCPUs (Intel Xeon).", "Our DFT code, r²SCAN single point with band energies (4 atoms, 256 k-points, bands at 4 k-points): 6 s on 4 vCPUs (Intel Xeon).", "Our DFT code, r²SCAN DFPT Γ-point phonons, permittivity and Born charges with their ground state (4 atoms, 108 k-points, further k-points of its own for the field's response): 18 s on 4 vCPUs (AMD EPYC).", "pydefect, finite-size charge corrections, 8 runs: 1 to 4 s each on 4 vCPUs (AMD EPYC), summing to 17 s.", "Its runs, timed or not, include those on the perfect crystal, and the semilocal search for the defect's structures."]}}